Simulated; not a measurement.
{"formula": "C18H24N2O10S2", "space_group": "P-1", "property": "orbital make-up of the electronic states", "method": {"name": "r²SCAN+rVV10, with Löwdin's projections of the states", "program": "our DFT code", "known_error": "In our tests on 61 crystals, our DFT code and VASP agreed within 0.05 eV on a centre and 1 point on a share nine times in ten, but another choice of orbitals often changes a share by 10 to 60% of itself, and typically moves a centre by 0.1 eV, or by 0.3 for an early metal's d and 0.7 for a metal's p."}, "notes": ["Our DFT code projects the states on free atoms' orbitals, made orthogonal by Löwdin's method, and our own script averages over energy, so counts and shares are approximate.", "A shell's centre is the mean energy of the middle 80% of its filled states, over all its element's atoms, and its marks are the means around their 10% and 90% points. Its count includes its share of the bonds, so a formally empty shell has one too.", "Energies are from the valence-band top, and states are counted down to −12 eV. A shell may have gaps between its marks, so its centre is a mean and needn't be a level. Weight in a distant band can pull a mark far out, and the centre too.", "The shares of the highest filled and the lowest empty state are means over any states that are degenerate with them. Those within 0.3 eV can differ, since a flatter band nearby can outweigh that state.", "The rest of the states lies in shells that aren't named, such as most elements' outer s, or in no orbital, as between the atoms.", "The remaining notes are on the crystal's structure and ground state.", "In a crystal of molecules, the gap in r²SCAN+rVV10 was typically 35 to 45% narrower than by G₀W₀ in our tests."], "caution": "Some of these results are doubtful; see the notes after them.", "values": {"filled_shells": {"C 2p": {"electrons_per_atom": 2.8, "centre_eV": -4.87, "lower_mark_eV": -9.4, "upper_mark_eV": -1.1}, "H 1s": {"electrons_per_atom": 0.6, "centre_eV": -6.1, "lower_mark_eV": -10.3, "upper_mark_eV": -3.0}, "O 2p": {"electrons_per_atom": 4.8, "centre_eV": -3.48, "lower_mark_eV": -7.7, "upper_mark_eV": -1.1}, "N 2p": {"electrons_per_atom": 4.0, "centre_eV": -7.29, "lower_mark_eV": -9.8, "upper_mark_eV": -4.3}, "S 3p": {"electrons_per_atom": 1.5, "centre_eV": -6.6, "lower_mark_eV": -10.4, "upper_mark_eV": -4.1}}, "shares_within_0.3_eV_of_the_valence_band_top_percent": {"C 2p": 85, "O 2p": 15, "the rest": 1}, "shares_within_0.3_eV_of_the_conduction_band_bottom_percent": {"C 2p": 89, "O 2p": 5, "S 3p": 1, "the rest": 4}, "shares_of_the_highest_filled_state_percent": {"C 2p": 84, "O 2p": 15}, "shares_of_the_lowest_empty_state_percent": {"C 2p": 89, "O 2p": 5, "S 3p": 1, "the rest": 4}}, "structure": {"cell": {"a": 5.249, "b": 7.178, "c": 13.35, "alpha": 98.76, "beta": 90.47, "gamma": 97.82}, "sites": [["C", "2i", 0.0141, 0.4313, 0.2654], ["C", "2i", 0.0475, 0.5361, 0.5526], ["C", "2i", 0.0934, 0.1481, 0.8223], ["C", "2i", 0.1026, 0.4993, 0.3641], ["C", "2i", 0.1424, 0.0934, 0.633], ["C", "2i", 0.2319, 0.6697, 0.7519], ["C", "2i", 0.2714, 0.1673, 0.7345], ["C", "2i", 0.291, 0.6438, 0.5725], ["C", "2i", 0.3839, 0.709, 0.6708], ["H", "2i", 0, 0.0025, 0.8206], ["H", "2i", 0.0572, 0.7613, 0.1775], ["H", "2i", 0.1234, 0.2058, 0.9801], ["H", "2i", 0.1361, 0.4544, 0.202], ["H", "2i", 0.2095, 0.0563, 0.4901], ["H", "2i", 0.2926, 0.5805, 0.3755], ["H", "2i", 0.3411, 0.3429, 0.9235], ["H", "2i", 0.374, 0.1123, 0.9249], ["H", "2i", 0.3526, 0.3162, 0.7346], ["H", "2i", 0.4355, 0.0901, 0.7408], ["H", "2i", 0.4126, 0.6783, 0.5111], ["H", "2i", 0.4259, 0.21, 0.3157], ["O", "2i", 0.085, 0.9769, 0.3784], ["O", "2i", 0.1485, 0.7547, 0.9438], ["O", "2i", 0.2988, 0.111, 0.5576], ["O", "2i", 0.4931, 0.5677, 0.8932], ["O", "2i", 0.4543, 0.0959, 0.121], ["N", "2i", 0.2436, 0.2063, 0.9195], ["S", "2i", 0.3633, 0.7299, 0.8769]], "relaxed_in": "r²SCAN+rVV10", "starting_structure": "a measured one from the Crystallography Open Database"}, "ground_state": {"method": "r²SCAN+rVV10", "program": "our DFT code", "energy_above_hull_meV_per_atom": 150, "magnetic_order": "none"}, "notes_on_the_results": {"notes": ["What a shell has below the lowest energy that is counted, as in the 2s bands of N, O and F, is left out, so its count can be short. That limit may run through a band here, so the marks and centres of H 1s and S 3p may depend on it.", "The remaining notes are on the crystal's structure and ground state.", "Its volume ends 6% smaller than in the measured structure from which it began. The calculation leaves out thermal and zero-point expansion."]}, "run_times": {"this_property": ["Our DFT code, r²SCAN+rVV10 single point with density of states (56 atoms, 60 k-points, 440-point k-mesh for the density of states): 2.1 min on 16 vCPUs (AMD EPYC)."]}}